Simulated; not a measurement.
{"formula": "ZrAg5", "space_group": "C2/m", "property": "orbital make-up of the electronic states", "method": {"name": "r²SCAN, with Löwdin's projections of the states", "program": "our DFT code", "known_error": "In our tests on 61 crystals, our DFT code and VASP agreed within 0.05 eV on a centre and 1 point on a share nine times in ten, but another choice of orbitals often changes a share by 10 to 60% of itself, and typically moves a centre by 0.1 eV, or by 0.3 for an early metal's d and 0.7 for a metal's p."}, "notes": ["Our DFT code projects the states on free atoms' orbitals, made orthogonal by Löwdin's method, and our own script averages over energy, so counts and shares are approximate.", "A shell's centre is the mean energy of the middle 80% of its filled states, over all its element's atoms, and its marks are the means around their 10% and 90% points. Its count includes its share of the bonds, so a formally empty shell has one too.", "Energies are from the Fermi level, and states are counted down to −12 eV, or −17 for Zr 4d. A shell may have gaps between its marks, so its centre is a mean and needn't be a level. Weight in a distant band can pull a mark far out, and the centre too.", "Densities of states are of both spins, and are converged to about 5%, except beside narrow peaks and in dips. Those at the Fermi level are averaged over about 0.1 eV, so beside a steep edge they take in its tail."], "caution": "Some of these results are doubtful; see the notes after them.", "structure": {"cell": {"a": 9.819, "b": 2.928, "c": 8.345, "beta": 115.56}, "sites": [["Zr", "2a", 0, 0, 0], ["Ag", "2c", 0, 0, 0.5], ["Ag", "4i", 0.3302, 0, 0.1724], ["Ag", "4i", 0.334, 0, 0.6606]], "relaxed_in": "r²SCAN", "starting_structure": "a calculated one from the Alexandria database"}, "values": {"filled_shells": {"Zr 4d": {"electrons_per_atom": 3.2, "centre_eV": -1.91, "lower_mark_eV": -5.7, "upper_mark_eV": -0.2}, "Ag 4d": {"electrons_per_atom": 9.8, "centre_eV": -4.99, "lower_mark_eV": -6.2, "upper_mark_eV": -3.7}}, "states_at_the_fermi_level_per_eV_per_atom": 0.46, "mean_states_per_eV_per_atom_in_ranges_from_the_fermi_level": {"−1.5 to 0 eV": 0.42, "−0.3 to 0 eV": 0.47, "0 to 0.3 eV": 0.43, "0 to 1.5 eV": 0.48}, "shares_at_the_fermi_level_percent": {"Zr 4d": 49, "Ag 4d": 9, "the rest": 42}, "states_at_the_fermi_level_per_eV_per_atom_of_its_element": {"Zr 4d": 1.35, "Ag 4d": 0.051}}, "ground_state": {"method": "r²SCAN", "program": "our DFT code", "energy_above_hull_meV_per_atom": 57, "magnetic_order": "none"}, "notes_on_the_results": {"notes": ["Within 1.5 eV of the Fermi level the density of states, per eV and atom and averaged over about 0.1 eV, is highest (0.61) at the upper end of that range. Within 1.5 eV of the Fermi level it is lowest (0.33) at −0.45 eV.", "The rest of the states lies in shells that aren't named, such as most elements' outer s, or in no orbital, as between the atoms. At the Fermi level it is so large that the named shells are a poor description. Most metals' empty p shells aren't projected on, so their neighbours' counts and shares take in part of that weight.", "The remaining notes are on the crystal's structure and ground state.", "Another structure of this formula, one from Alexandria in space group P4/mmm, lies 9 meV per atom below the crystal."]}, "run_times": {"this_property": ["Our DFT code, r²SCAN single point with density of states (6 atoms, 13×13×13 k-mesh, 24×24×24 k-mesh for the density of states): 1.9 min on 16 vCPUs (Intel Xeon)."]}}